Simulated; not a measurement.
{"property": "adsorption energy", "adsorbate": "butanal", "adsorbate_name": "butanal", "adsorbate_formula": "C4H8O", "surface": "Mo(110), with half a layer of O in threefold hollows (2×1)", "series": ["Adsorption of aldehydes and ketones on Mo(110), with half a layer of O in threefold hollows (2×1), changing the groups on the carbonyl", "Adsorption of butanal on metals with adsorbed O, changing the metal, with its usual cover of O", "Adsorption of butanal on the metals, nitrides and oxides that meet in selective deposition, changing the surface"], "definition": "The energy of the slab with one adsorbate, less those of the relaxed clean slab and the free adsorbate, so that a negative one means binding. It has no zero-point, thermal or spin–orbit term.", "method": "Plane-wave PAW DFT, with a dipole correction and Gaussian smearing of 0.2 eV, extrapolated to none. r²SCAN+rVV10 relaxed the slabs at a cutoff of 570 eV with a Γ-centred 3×3 mesh. rev-vdW-DF2 and vdW-DF2 each relaxed the lowest structure and its references again, with no search of its own (so a looser form may be lower in it) and with the slab scaled to its own lattice, at 510 eV (570 for vdW-DF2). The free adsorbate is in a box, at Γ with 0.01 eV of smearing, relaxed from a conformer that the learned potential OrbMol chose. The DFT code's cutoffs are the middle of a smooth edge, and its single points have its search for lower electronic states. The slab's runs have no spin.", "slab": "The slab was cut from the bulk crystal, with 4 atomic layers. The lowest 2 are held at the bulk's places. Its cell has 64 Mo and 8 O, and one adsorbate on one side, which is 0.89 per nm².", "search": "The learned potential PET-MAD with D3 and another learned potential proposed poses from 240 starts and 48 further moves. DFT took a few steps in 10 trials, and went on to relax 5. The search was for the whole molecule, and didn't look for its reactions, whose products may lie much lower. Starts were put in contact, so a barrier may lie between the gas and a structure here.", "known_errors": "This sort of face wasn't checked against measurements. On others r²SCAN+rVV10 mostly bound small adsorbates too strongly, with mean errors of 23% for atoms, radicals and CO on bare metals, 31% for other molecules there and 41% on bare conducting compounds. Against the RPA on its own structures, on Cu, Ru, Mo and TiN, r²SCAN+rVV10 bound molecules more strongly by 0.42 eV on average (44%, in 38 cases), and atoms and radicals by 0.45 eV (12%, in 17). rev-vdW-DF2 did so by 21% and 13%. In 70 random cases, two searches that were at least as thorough as this one differed by over 0.05 eV in five (by up to 1.2 eV, or about 50%), and in a sixth only one of them found a minimum with the molecule whole. So a lower structure is missed in a few per cent or more. In 25 cases, 1.3 to 2 times the area moved the energy by 0.02 eV on average (1%), and 0.19 at most. On ten metallic faces two more held layers moved CO's and O's energies by 0.06 eV on average (2%), and by 0.13 at most.", "notes": ["The pattern of O is borrowed from W(110)."], "adsorption_energy_eV": {"r²SCAN+rVV10": -1.69, "rev-vdW-DF2": -1.45, "vdW-DF2": -0.78}, "agreement": "The 3 functionals agree on the sign. They span 0.91 eV, or 54% of r²SCAN+rVV10's value.", "log10_of_the_desorption_rate_per_s": {"about": "Only an estimate, which takes the binding energy for the barrier. Its prefactor of 1e16 per second is assumed, and could be off by two or three powers of ten. Each 0.1 eV of error in the energy is about another, and r²SCAN+rVV10 mostly binds too strongly, so the true rate is probably higher, and may lie outside the range. A reaction may come first.", "150 °C": {"r²SCAN+rVV10": -4, "range_over_the_functionals": [-4, 7]}, "300 °C": {"r²SCAN+rVV10": 1, "range_over_the_functionals": [1, 9]}}, "in_r²SCAN+rVV10": {"geometry": {"about": "A bond here is a distance within 0.4 Å of the sum of two covalent radii, or 0.3 Å with H.", "binding": "Its O is bonded to 2 Mo of the surface; 1 of its C is bonded to 2 Mo of the surface.", "bonds_to_the_surface": {"adsorbate O (which had bonds to 1 C) to surface Mo (which had 1 O among its neighbours)": {"ang": [2.06], "bond_index_ICOBI": [0.45]}, "adsorbate O (which had bonds to 1 C) to surface Mo (which had 2 O among its neighbours)": {"ang": [2.21], "bond_index_ICOBI": [0.33]}, "adsorbate C (which had bonds to 1 C, 1 H and 1 O) to surface Mo (which had 1 O among its neighbours)": {"ang": [2.37, 2.68], "bond_index_ICOBI": [0.3, 0.26]}}, "height_of_its_lowest_O_over_the_outermost_O_ang": 0.61, "its_most_changed_bonds_free_and_adsorbed_ang": {"C–O": [[1.204, 1.397]], "C–C": [[1.499, 1.511], [1.518, 1.525], [1.522, 1.52]]}, "angles_free_and_adsorbed_deg": {"at its bonded C": [[114.9, 120.4, 124.7], [108.0, 109.6, 115.0]]}, "largest_move_in_the_slab_but_for_H_ang": {"Mo": 0.12}, "shortest_distance_to_its_periodic_images_ang": 7.19}, "parts_of_the_energy_eV": {"straining_the_slab": 0.22, "straining_the_adsorbate": 2.07, "joining_the_two_in_those_shapes": -3.98}, "rVV10's_term_within_the_whole_eV": -0.5, "bader_charges_e": {"net_on_the_adsorbate's_atoms": -0.71, "at_its_closest_bonds_before_and_after": {"adsorbate O (which had bonds to 1 C)": [-1.17, -1.09], "surface Mo (which had 2 O among its neighbours)": [0.62, 0.84], "adsorbate C (which had bonds to 1 C, 1 H and 1 O)": [1.07, 0.2], "surface Mo (which had 1 O among its neighbours)": [0.37, 0.73]}}, "dipole_of_the_free_adsorbate_debye": 2.65, "work_function_clean_and_covered_eV": [5.17, 4.79], "d_band_centre_of_the_clean_site_from_the_fermi_level_eV": {"Mo": -0.37}, "other_relaxed_structures": [{"binding": "1 of its C is bonded to 1 Mo of the surface; its O is bonded to 3 Mo of the surface.", "closest_bonds": ["adsorbate C (which had bonds to 1 C, 1 H and 1 O) to surface Mo (which had 1 O among its neighbours), 2.21 Å", "adsorbate O (which had bonds to 1 C) to surface Mo (which had 1 O among its neighbours), 2.14 Å"], "energy_from_the_same_zero_eV": -1.68}, {"binding": "Its O is bonded to 2 Mo of the surface; 1 of its C is bonded to 1 Mo of the surface.", "closest_bonds": ["adsorbate O (which had bonds to 1 C) to surface Mo (which had 1 O among its neighbours), 2.07 Å", "adsorbate O (which had bonds to 1 C) to surface Mo (which had 2 O among its neighbours), 2.15 Å"], "energy_from_the_same_zero_eV": -1.67}, {"binding": "Its O is bonded to 2 Mo of the surface; 1 of its C is bonded to 2 Mo of the surface.", "closest_bonds": ["adsorbate O (which had bonds to 1 C) to surface Mo (which had 1 O among its neighbours), 2.05 Å", "adsorbate O (which had bonds to 1 C) to surface Mo (which had 2 O among its neighbours), 2.20 Å"], "energy_from_the_same_zero_eV": -1.64}, {"binding": "Its O is bonded to 2 Mo of the surface; 1 of its C is bonded to 1 O of the surface.", "closest_bonds": ["adsorbate O (which had bonds to 1 C) to surface Mo (which had 1 O among its neighbours), 2.14 Å", "adsorbate O (which had bonds to 1 C) to surface Mo (which had 1 O among its neighbours), 2.18 Å"], "energy_from_the_same_zero_eV": -1.42}], "structure": {"about": "In Å, from the slab's nearest atom, with z along the outward normal.", "cell_ang": [[10.891, 0.0, 0.0], [-3.63, 10.268, 0.0], [0.0, 0.0, 29.0]], "adsorbate": ["C 1.85 -2.74 4.61", "C 0.76 -2.70 3.54", "C 0.39 -1.27 3.15", "C -0.52 -1.26 1.94", "O -1.16 -0.04 1.70", "H 2.08 -3.77 4.89", "H 1.54 -2.20 5.50", "H 2.76 -2.28 4.24", "H 1.12 -3.25 2.66", "H -0.13 -3.23 3.88", "H 1.28 -0.67 2.97", "H -0.16 -0.80 3.97", "H -1.27 -2.05 2.07"], "nearest_atoms_of_the_slab": ["Mo 0.00 0.00 0.00", "Mo -2.59 -0.03 0.03", "O -3.22 -1.72 1.07", "Mo -1.76 -2.63 -0.06", "O 2.41 -1.64 1.10", "O 1.49 0.93 1.12", "O -2.25 -4.27 1.08", "Mo 0.88 -2.44 -0.02", "O 3.21 -4.23 1.09", "O -4.06 0.92 1.10", "Mo -0.91 2.67 -0.12", "Mo 1.80 -5.06 -0.09", "Mo 2.84 -0.02 -0.05", "Mo -0.79 -5.17 -0.03", "Mo 3.74 -2.61 -0.05", "Mo -3.51 2.52 -0.03"]}}, "as_the_other_functionals_relaxed_it": {"rev-vdW-DF2": {"lattice_longer_by_percent": 0.1, "binding": "Its O is bonded to 2 Mo of the surface; 1 of its C is bonded to 1 Mo of the surface.", "bond_from_its_O_to_Mo_ang": 2.06}, "vdW-DF2": {"lattice_longer_by_percent": 2.7, "binding": "Its O is bonded to 2 Mo of the surface; 1 of its C is bonded to 1 Mo of the surface.", "bond_from_its_O_to_Mo_ang": 2.14}}, "orbital_levels_from_the_vacuum_eV": {"about": "An empty level within 1.2 eV of the vacuum is left out.", "r²SCAN+rVV10": {"free_adsorbate": {"highest_filled": -6.1, "lowest_empty": -1.57}}}, "runs_below": "They are those on the slab with its adsorbate, and any that ran out of memory. The references' had like inputs, and are left out with their warnings. The first steps were stopped after six on purpose, which the DFT code can call a failure.", "run_times": ["relaxations with a learned potential, and not DFT (85 atoms): 40 s on one shared H100.", "search for poses with the learned potential PET-MAD-S 1.6.0 and D3 (85 atoms): 958 s on 16 vCPUs (AMD EPYC).", "r²SCAN+rVV10 first steps from several poses in the DFT code, 3 runs (85 atoms): 1,235 to 2,596 s each on 8 vCPUs (AMD EPYC).", "r²SCAN+rVV10 relaxation, 5 runs (85 atoms): 547 to 2,238 s each on 8 vCPUs (AMD EPYC).", "r²SCAN+rVV10 single point, 5 runs (85 atoms): 259 to 419 s each on 16 vCPUs (AMD EPYC, Intel Xeon).", "run in the DFT code that needed more memory, 2 runs: 353 to 452 s each on 8 vCPUs (AMD EPYC).", "rev-vdW-DF2 relaxation (85 atoms): 758 s on 8 vCPUs (AMD EPYC).", "rev-vdW-DF2 single point (85 atoms): 67 s on 16 vCPUs (AMD EPYC).", "vdW-DF2 relaxation (85 atoms): 624 s on 16 vCPUs (AMD EPYC).", "vdW-DF2 single point (85 atoms): 105 s on 16 vCPUs (AMD EPYC)."]}